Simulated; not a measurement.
{"formula": "Ti3V2Zn", "space_group": "P4/mmm", "property": "relaxed structure and formation energy", "method": {"name": "r²SCAN", "program": "dft", "known_error": "On magnetic metals in our tests, it missed measured formation enthalpies by 0.08 eV per atom and volumes by 2% on average. Its competing phases and elements may have used any of our builds. Put on one zero, their energies agreed within 0.13 meV per atom in nine of ten, but about one magnetic run in fifty ended in another state."}, "notes": ["A learned potential took the relaxation's first steps, and DFT finished it. No distortion of lower symmetry was looked for, except any that an order of spins or orbitals brings, so the crystal may be unstable against one.", "The hull is built from a list of measured and predicted phases of these elements, in the same method. Most of those were relaxed by a learned potential and then loosely by DFT, which in a few left the potential's cell as it was.", "In our tests the cohesive energies of 22 transition metals missed by 0.4 eV per atom on average, and a compound carries its elements' errors in proportion.", "The states at the Fermi level are averaged over about 0.1 eV.", "A label such as Ti1 counts that element's sites, in the structure's order.", "The formation energy is relative to ω-Ti (lower in r²SCAN than its usual form), bcc V and hcp Zn.", "Our list of phases has no other structure of this formula, so none was compared.", "r²SCAN can give a metal moments that are too large, or that the real one lacks, and can choose the wrong order.", "r²SCAN's large moments on V made several metals' volumes over 5% too large in our tests."], "structure": {"cell": {"a": 3.171, "c": 9.484}, "sites": [["Ti", "1a", 0, 0, 0], ["Ti", "2g", 0, 0, 0.3363], ["V", "2h", 0.5, 0.5, 0.1674], ["Zn", "1d", 0.5, 0.5, 0.5]], "relaxed_in": "r²SCAN", "before_relaxation": {"source": "a calculated one from the Alexandria database", "space_group": "P4/mmm", "cell": {"a": 3.131, "c": 9.41}, "sites": [["Ti", "1a", 0, 0, 0], ["Ti", "2g", 0, 0, 0.3237], ["V", "2h", 0.5, 0.5, 0.1638], ["Zn", "1d", 0.5, 0.5, 0.5]]}}, "values": {"formation_energy_eV_per_atom": -0.129, "energy_above_hull_meV_per_atom": 0, "cohesive_energy_eV_per_atom": 4.27, "band_gap_eV": 0.0, "states_at_fermi_level_per_eV_per_atom": 0.38, "unenhanced_sommerfeld_coefficient_mJ_per_K2_per_mol_of_atoms": 0.89, "density_g_per_cm3": 5.41, "volume_Å3_per_atom": 15.9, "magnetic_order": "antiferromagnetic", "kind_of_order_is_decided_in_this_method": true, "net_moment_μB_per_formula_unit": 0.0, "dimensions_of_bonding": 3, "is_polar": false, "nearest_neighbours_Å": {"Ti–Zn": 2.73, "Ti–V": 2.75}, "neighbours": {"Ti1": "8 V at 2.75 Å and 6 Ti (4 at 3.17 and 2 at 3.19 Å)", "Ti2": "4 Zn at 2.73 Å, 4 V at 2.76 Å and 6 Ti (1 at 3.11, 4 at 3.17 and 1 at 3.19 Å)", "V": "8 Ti (4 at 2.75 and 4 at 2.76 Å), 1 Zn at 3.15 Å and 5 V at 3.17 Å", "Zn": "8 Ti at 2.73 Å, 2 V at 3.15 Å and 4 Zn at 3.17 Å"}, "lowest_mixture_of_other_formulas": [{"formula": "TiV2", "space_group": "I4/mmm", "share_of_atoms": 0.5, "formation_energy_eV_per_atom": -0.016, "structure_is_from": "Alexandria"}, {"formula": "Ti2Zn", "space_group": "I4/mmm", "share_of_atoms": 0.5, "formation_energy_eV_per_atom": -0.18, "structure_is_from": "the Materials Project"}], "energy_above_that_mixture_meV_per_atom": -31}, "run_times": {"relaxation_and_ground_state": ["The learned potential PET-OMat, first guess at the structure, which DFT may not use (6 atoms): 8 s on 4 vCPUs (AMD EPYC).", "r²SCAN single point, 15 runs: from 8 s (6 atoms, 432 k-points, light settings) to 31 s (12 atoms, 216 k-points, spin-polarised, light settings) on 4 vCPUs (AMD EPYC), summing to 4.3 min.", "r²SCAN single point, 3 runs (12 atoms, spin-polarised): from 10 s (288 k-points, light settings) to 19 s (486 k-points) on 16 vCPUs (AMD EPYC), summing to 41 s.", "r²SCAN relaxation, 3 runs (spin-polarised): from 12 s (6 atoms, 392 k-points, 5 steps) to 28 s (12 atoms, 192 k-points, 7 steps) on 16 vCPUs (AMD EPYC), summing to 52 s.", "r²SCAN single point with band energies (12 atoms, 486 k-points, bands at 126 k-points, spin-polarised): 26 s on 16 vCPUs (AMD EPYC).", "Together these used 50 vCPU-minutes."]}}